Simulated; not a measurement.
{"material": "amorphous Zr₉₀Ta₁₀ oxide", "family": "amorphous high-κ oxides", "design": {"base": "Zr", "second": "Ta", "second_percent": 10, "third": null, "third_percent": 0, "fourth": null, "fourth_percent": 0, "nitrogen": 0}, "nominal_atomic_percent": {"O": 67.21, "Ta": 3.28, "Zr": 29.51}, "method": "One cell of this glass, which learned potentials quenched from the melt and DFT then relaxed. One cell's values scatter about the glass's. Springs kept the hot anions from pairing. So fast a quench leaves more disorder than a real glass has, and the composition may really crystallise or unmix. VASP then calculated the cells in r²SCAN+rVV10 at one k-point, without spin. A cell counts as relaxed if no force is over 0.15 eV/Å. A learned potential proposes how the ions follow a strain or a field, and directions in which it slides are pinned. That can leave one cell's modulus a fifth too high. The moduli are Voigt's averages, an upper bound. Neighbours are counted within 1.32 times the cation's usual distance to its three nearest anions, and their means are over the cations. The mean bond length averages each kind of bond's median. The formation energy is from the elements' crystals and molecules, whose runs had their own cutoff and k-meshes, with no correction. The electrons' responses are plain r²SCAN's. The spectrum is of independent electrons on a finer mesh, with the empty bands raised by HSE06's shift. Tauc's line is fitted where α is 30,000 to 200,000 per cm, and no gap is given where it ends well below the cells' lowest transitions. The index is at 633 nm, from ε∞ in a finite field, with that spectrum's dispersion.", "check_against_measurements": {"summary": "Against measurements on dense films and bulk glasses of oxides and oxynitrides, this method's mean error, and its root-mean-square error in a change, were: density 1% low and 5% (45 cases); Young's modulus 18% low and 21% (29 cases); index 1% high and 3% (34 cases); dielectric constant κ 3% low and 37% (76 cases); Tauc gap 13% low and 23% (31 cases, and 1 with no value). Over amorphous materials of all sorts, they were 1% high and 2% for 50 bond lengths, and 1% high and 13% for 53 coordination numbers. No formation energy or thermal conductivity was compared.", "properties": {"density": {"bar": "met", "least_change_taken_as_resolved": "12%"}, "Young's modulus": {"bar": "missed, with an error in a change of 21% (23% among films), against a bar of 11% and 64% for predicting no change", "least_change_taken_as_resolved": "26%"}, "refractive index": {"bar": "missed, with an error in a change of 4.1% among films, against a bar of 3.5% and 19% for predicting no change", "least_change_taken_as_resolved": "7%"}, "dielectric constant κ": {"bar": "missed, with an error in a change of 37% (45% among films), against a bar of 15% and 90% for predicting no change", "least_change_taken_as_resolved": "57%"}, "Tauc gap": {"bar": "missed, with an error in a change of 23%, against a bar of 9% and 39% for predicting no change", "least_change_taken_as_resolved": "26%"}, "mean bond length": {"bar": "missed, with an error in a change of 2.7% among films, against a bar of 2% and 22% for predicting no change", "least_change_taken_as_resolved": "4%"}, "mean coordination number": {"bar": "missed, with an error in a change of 13% (15% among films), against a bar of 10% and 69% for predicting no change", "least_change_taken_as_resolved": "17%"}}}, "known_limit": "In the comparison with measurements, five of nine films with much La or Zr had a calculated κ of 1.6 to 1.8 times the measured one, though two of LaLuO₃ had a third too little. So a rise in κ that comes from adding either may not be real.", "atoms_in_the_cell": {"O": 68, "Ta": 4, "Zr": 29}, "density_g_per_cm3": 5.898, "youngs_modulus_gpa": 138.362, "mean_coordination": 6.455, "mean_bond_length_angstrom": 2.119, "formation_energy_ev_per_atom": -3.597, "static_dielectric_constant": 22.614, "refractive_index": 2.194, "tauc_gap_ev": 5.096, "bulk_modulus_gpa": 135.862, "shear_modulus_gpa": 52.005, "electronic_dielectric_constant": 4.643, "hse06_gap_between_levels_at_gamma_ev": 5.034, "failures": [], "structure_from_the_learned_potential": {"cubic_cell_side_angstrom": 10.799, "positions_angstrom": {"O": [[3.321, 7.565, 2.84], [3.805, 9.67, 8.268], [3.045, 1.589, 6.285], [0.984, 5.714, 9.994], [8.597, 7.307, 1.442], [2.733, 8.08, 10.072], [2.189, 4.886, 2.895], [0.174, 0.646, 3.711], [4.433, 6.275, 8.076], [8.255, 0.015, 8.154], [5.686, 1.487, 8.627], [10.209, 5.727, 3.522], [5.153, 4.317, 0.898], [5.451, 9.566, 0.746], [2.803, 9.948, 2.495], [9.955, 9.386, 2.1], [3.04, 1.065, 9.1], [1.967, 10.01, 5.36], [8.426, 1.634, 9.934], [6.552, 9.18, 9.059], [5.475, 1.591, 3.314], [10.789, 0.088, 9.349], [1.35, 10.001, 0.507], [2.962, 6.144, 0.854], [1.262, 8.811, 7.797], [10.295, 5.205, 6.342], [0.504, 7.098, 1.601], [8.199, 9.9, 5.458], [4.1, 7.972, 6.22], [7.597, 4.009, 0.343], [5.188, 3.839, 9.195], [10.074, 4.742, 0.92], [2.736, 3.917, 10.378], [8.151, 9.776, 0.195], [8.224, 2.024, 1.925], [9.639, 5.641, 8.766], [4.827, 9.955, 4.111], [10.226, 0.851, 1.161], [9.351, 8.148, 7.18], [5.287, 6.723, 10.358], [10.571, 0.349, 6.517], [4.882, 6.268, 4.496], [0.858, 2.748, 1.349], [5.04, 4.043, 3.397], [7.179, 4.917, 8.33], [6.881, 7.486, 7.039], [2.075, 6.752, 5.201], [7.635, 5.002, 5.756], [2.523, 1.798, 3.758], [10.784, 3.181, 4.579], [10.739, 8.335, 4.421], [8.137, 7.384, 4.09], [10.436, 3.061, 9.457], [10.438, 8.3, 10.126], [5.808, 1.507, 0.547], [6.077, 6.65, 2.148], [8.343, 2.715, 6.989], [2.229, 5.272, 7.763], [4.98, 4.116, 6.295], [7.192, 10.372, 2.929], [8.226, 1.565, 4.503], [3.359, 1.357, 1.176], [7.681, 4.173, 3.364], [0.489, 2.66, 7.133], [5.896, 10.001, 6.659], [5.632, 1.707, 5.953], [2.648, 4.118, 5.32], [7.711, 6.637, 10.098]], "Ta": [[7.766, 9.295, 7.156], [6.389, 5.085, 10.144], [9.757, 7.514, 3.05], [10.066, 9.932, 0.132]], "Zr": [[1.132, 1.549, 5.388], [4.174, 5.689, 2.467], [3.246, 8.712, 4.542], [0.233, 9.232, 6.195], [9.527, 2.802, 0.51], [6.338, 3.265, 7.452], [0.43, 4.483, 8.14], [3.052, 5.948, 9.596], [6.537, 0.166, 4.767], [4.128, 2.74, 4.769], [5.105, 8.151, 7.979], [6.923, 0.297, 9.988], [4.034, 2.365, 10.303], [6.822, 5.924, 4.042], [6.736, 7.943, 0.633], [1.492, 0.917, 2.119], [9.03, 0.405, 2.896], [8.834, 3.407, 5.008], [3.665, 5.813, 6.202], [2.177, 8.161, 1.271], [1.979, 9.87, 9.242], [8.538, 6.154, 7.202], [4.721, 0.026, 2.123], [9.782, 1.546, 8.156], [6.419, 3.078, 2.046], [9.766, 6.472, 10.663], [1.335, 4.67, 1.07], [4.348, 0.587, 7.392], [0.982, 5.139, 4.622]]}}, "structure_relaxed_by_dft": {"cubic_cell_side_angstrom": 10.786, "positions_angstrom": {"O": [[3.331, 7.564, 2.807], [3.82, 9.685, 8.281], [3.061, 1.593, 6.253], [0.955, 5.714, 9.981], [8.578, 7.309, 1.458], [2.729, 8.071, 10.046], [2.224, 4.872, 2.897], [0.18, 0.626, 3.729], [4.431, 6.253, 8.087], [8.273, 10.779, 8.147], [5.728, 1.487, 8.6], [10.268, 5.686, 3.449], [5.126, 4.284, 0.897], [5.426, 9.542, 0.735], [2.798, 9.94, 2.499], [9.95, 9.36, 2.091], [3.056, 1.098, 9.08], [1.994, 9.989, 5.356], [8.464, 1.578, 9.956], [6.567, 9.168, 9.029], [5.458, 1.612, 3.308], [0.027, 0.112, 9.341], [1.355, 9.998, 0.502], [2.93, 6.148, 0.848], [1.26, 8.802, 7.797], [10.225, 5.153, 6.293], [0.497, 7.078, 1.584], [8.178, 9.888, 5.417], [4.08, 7.971, 6.254], [7.579, 3.976, 0.344], [5.182, 3.833, 9.169], [10.033, 4.755, 0.894], [2.716, 3.925, 10.368], [8.135, 9.757, 0.212], [8.24, 2.014, 1.942], [9.615, 5.698, 8.717], [4.832, 9.937, 4.095], [10.24, 0.838, 1.186], [9.33, 8.134, 7.113], [5.263, 6.705, 10.38], [10.575, 0.344, 6.515], [4.809, 6.309, 4.486], [0.841, 2.768, 1.362], [5.133, 4.101, 3.432], [7.178, 4.927, 8.339], [6.855, 7.476, 7.029], [2.044, 6.769, 5.192], [7.526, 4.893, 5.796], [2.527, 1.821, 3.743], [10.783, 3.163, 4.546], [10.708, 8.332, 4.399], [8.166, 7.229, 4.141], [10.405, 3.083, 9.439], [10.436, 8.313, 10.106], [5.812, 1.49, 0.56], [6.08, 6.628, 2.168], [8.347, 2.685, 7.0], [2.182, 5.316, 7.744], [4.938, 4.134, 6.294], [7.16, 10.362, 2.901], [8.221, 1.554, 4.501], [3.351, 1.358, 1.17], [7.717, 4.154, 3.367], [0.489, 2.679, 7.11], [5.891, 10.008, 6.64], [5.635, 1.739, 5.934], [2.638, 4.117, 5.318], [7.689, 6.612, 10.125]], "Ta": [[7.752, 9.282, 7.133], [6.373, 5.074, 10.143], [9.746, 7.473, 3.039], [10.042, 9.949, 0.119]], "Zr": [[1.137, 1.559, 5.382], [4.15, 5.688, 2.449], [3.272, 8.678, 4.536], [0.263, 9.216, 6.173], [9.536, 2.797, 0.525], [6.345, 3.296, 7.415], [0.398, 4.492, 8.131], [3.026, 5.948, 9.584], [6.52, 0.177, 4.764], [4.133, 2.756, 4.754], [5.088, 8.14, 7.998], [6.918, 0.293, 9.96], [4.028, 2.39, 10.311], [6.746, 5.844, 4.069], [6.718, 7.925, 0.67], [1.5, 0.919, 2.125], [9.027, 0.377, 2.912], [8.84, 3.387, 5.011], [3.641, 5.816, 6.217], [2.167, 8.169, 1.262], [1.986, 9.878, 9.232], [8.504, 6.145, 7.145], [4.729, 0.027, 2.112], [9.781, 1.537, 8.137], [6.441, 3.065, 2.047], [9.752, 6.486, 10.63], [1.304, 4.699, 1.089], [4.353, 0.609, 7.385], [0.985, 5.117, 4.628]]}}, "run_times": ["melt and quench on the learned potential PET-MAD-S 1.6 (with VASP's single points, to correct its pressure), 6 runs (97 to 101 atoms): 6,954 to 13,055 s each on 4 vCPUs (AMD EPYC).", "r²SCAN+rVV10 relaxation in VASP, 6 runs (97 to 101 atoms): 457 to 972 s each on 16 vCPUs (AMD EPYC, Intel Xeon).", "r²SCAN response to a field in VASP, 4 runs (97 to 101 atoms): 1,179 to 2,074 s each on 16 vCPUs (AMD EPYC, Intel Xeon).", "r²SCAN+rVV10 force constants in VASP, 4 runs (97 to 101 atoms): 483 to 661 s each on 16 vCPUs (AMD EPYC, Intel Xeon).", "r²SCAN+rVV10 elastic constants in VASP, 6 runs (97 to 101 atoms): 647 to 1,115 s each on 16 vCPUs (AMD EPYC).", "HSE06 levels in VASP, 4 runs (97 to 101 atoms): 208 to 676 s each on 16 vCPUs (AMD EPYC, Intel Xeon).", "r²SCAN optical spectrum in VASP, 4 runs (97 to 101 atoms): 568 to 941 s each on 16 vCPUs (AMD EPYC, Intel Xeon)."]}